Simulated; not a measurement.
{"material": "amorphous Ga₂O₃", "defect": "Sb in place of Ga", "method": "These results are calculated by density functional theory, in the hybrid HSE06 unless a key names another functional. The film is modelled by 6 periodic cells, with no surface, which were chosen from 8 for a low energy and a wide gap. First the learned potential PET-MAD-S 1.6 quenched them from the melt at about 50 K/ps, with springs to keep hot anions from pairing. r²SCAN then aged each by keeping whichever of over 100 local disturbances lowered it, and r²SCAN+rVV10 relaxed it to zero stress. Plain r²SCAN then relaxed its atoms once more. Each site is a random Ga atom of a cell. The film only relaxes about the defect, and isn't melted or annealed with it, so an impurity that was there during growth may be bonded otherwise. Our plane-wave PAW DFT code relaxed each charge at fixed volume and spin, first in r²SCAN (500 eV) from distorted starts and from the neighbouring charges' structures, and then in HSE06 (450 eV) from the best of those, at the k-point (¼, ¼, ¼), with Γ too for the band edges. Spin–orbit coupling and zero-point motion are left out. Charged cells have Kumagai and Oba's correction, and vertical levels that of Gake et al., both in our own code, with the film's dielectric constants from perturbation theory in r²SCAN, at Γ in one to three of its cells.", "known_error": "In our tests, mostly on vacancies, H and main-group guests in oxides and nitrides, a site's thermodynamic level in HSE06 moved by 0.05 eV in VASP at the same structures (root mean square), by 0.2 in a cell four times as large, and by 0.2 with 60% more starts, which moved a mean of six sites by 0.1. Most hardly moved, and a few by 1 eV or more. Those starts moved HSE06's vertical levels by 0.4 eV, and formation energies in both HSE06 and r²SCAN by 0.2, apart from two sites in Si₃N₄. Where we compared them, HSE06's gaps of such cells lay from about 1.5 eV under measured ones (SiO₂ and AlN) to about 1 over (Nb₂O₅), so whether a level near an edge is in a real film's gap isn't settled.", "check_against_measurements": "In HSE06, eleven vertical levels in amorphous oxides were 0.9 eV from measured absorption, photoemission and detrapping energies (root mean square), which misses our bar of 0.6, though an absorption also has the attraction that these leave out. The error in a change was 1.2 eV, against 2.1 for predicting none. HSE06's thermodynamic levels in two silicate glasses failed against redox potentials in melts: under 80% of pairs were in order, and changes were worse than predicting none. A melt compensates each charge and these cells don't, and the errors follow the defect's charge, by about 1 eV for each unit.", "definitions": "A level is the Fermi level at which two relaxed charges are equal in energy, whatever barrier lies between them. A vertical level keeps the atoms of its first charge, and has no attraction between electron and hole. Each method's edges are its own highest filled and lowest empty levels of the same cell with nothing added. They can be tail states, and they and the film's own traps can lie on the miscoordinated atoms that a fast quench leaves. U is the level at which a charge gains an electron less that at which it loses one. It is given only at sites where every carrier is on or beside the defect, and the spin on the Sb changes in both steps with no bond between anions made or broken, so its mean needn't be the difference of the mean levels. A carrier counts as spread if under about half of it lies in a sphere of 15 atoms' volume. So small a cell can't hold a shallow, hydrogen-like state. A state with no unpaired electron is spin-restricted. Each method has its own state of each charge, which is the lowest that it found, except that one with a spread carrier has to be 0.7 eV lower to count, and one with a carrier trapped elsewhere 0.5 eV. Charges that weren't tried can be lower, as the film itself can trap further carriers. A bond is any contact within 0.45 Å of the covalent radii's sum that no third atom bridges at over 80°. Formation energies have the Fermi level at the method's own valence edge, and exchange atoms with rhombohedral Sb and α-Ga. They leave out what the glass itself gained, where undoing the defect shows a gain. If the Sb held all the change, its formal valence would be the charge plus 3.", "charges_tried": ["+2", "+1", "0", "−1"], "sites": 6, "levels": [{"charges": "+2/+1", "above_valence_edge_in_hse06_ev": {"mean": 2.99, "standard_deviation": 0.28, "sites": 6}, "below_conduction_edge_in_hse06_ev": {"mean": 0.76, "standard_deviation": 0.29, "sites": 6}, "above_valence_edge_by_site_in_hse06_ev": [3.04, 3.53, 2.96, 2.9, 2.75, 2.78], "above_valence_edge_in_r2scan_ev": {"mean": 2.07, "standard_deviation": 0.27, "sites": 6}}, {"charges": "+1/0", "above_valence_edge_in_hse06_ev": {"mean": 2.25, "standard_deviation": 0.19, "sites": 6}, "below_conduction_edge_in_hse06_ev": {"mean": 1.5, "standard_deviation": 0.23, "sites": 6}, "above_valence_edge_by_site_in_hse06_ev": [2.13, 2.0, 2.24, 2.45, 2.22, 2.48], "above_valence_edge_in_r2scan_ev": {"mean": 1.42, "standard_deviation": 0.22, "sites": 6}}, {"charges": "0/−1", "above_valence_edge_in_hse06_ev": {"mean": 4.63, "standard_deviation": 0.27, "sites": 4}, "below_conduction_edge_in_hse06_ev": {"mean": -0.9, "standard_deviation": 0.28, "sites": 4}, "above_valence_edge_by_site_in_hse06_ev": [null, 4.28, 4.63, null, 4.71, 4.93], "above_valence_edge_in_r2scan_ev": {"mean": 3.69, "standard_deviation": 0.29, "sites": 4}, "notes_on_hse06": ["At 4 of the 6 sites it lies above the conduction edge, so charge −1 is at best metastable.", "At 2 of the 6 sites there is no value, as a carrier is spread over the cell at charge −1."]}, {"charges": "+2/0", "above_valence_edge_in_hse06_ev": {"mean": 2.62, "standard_deviation": 0.09, "sites": 6}, "below_conduction_edge_in_hse06_ev": {"mean": 1.13, "standard_deviation": 0.14, "sites": 6}, "above_valence_edge_by_site_in_hse06_ev": [2.58, 2.76, 2.6, 2.68, 2.49, 2.63], "above_valence_edge_in_r2scan_ev": {"mean": 1.74, "standard_deviation": 0.08, "sites": 6}}], "vertical_levels": [{"from_charge": "+1", "to_charge": "+2", "above_valence_edge_in_hse06_ev": {"mean": 1.16, "standard_deviation": 0.21, "sites": 6}, "below_conduction_edge_in_hse06_ev": {"mean": 2.59, "standard_deviation": 0.18, "sites": 6}, "above_valence_edge_by_site_in_hse06_ev": [1.37, 1.08, 1.3, 1.35, 1.02, 0.87]}, {"from_charge": "+1", "to_charge": "0", "above_valence_edge_in_hse06_ev": {"mean": 3.71, "standard_deviation": 0.14, "sites": 6}, "below_conduction_edge_in_hse06_ev": {"mean": 0.04, "standard_deviation": 0.1, "sites": 6}, "above_valence_edge_by_site_in_hse06_ev": [3.88, 3.65, 3.87, 3.65, 3.53, 3.68], "notes_on_hse06": ["At 2 of the 6 sites it lies within the conduction band."]}, {"from_charge": "0", "to_charge": "+1", "above_valence_edge_in_hse06_ev": {"mean": 0.47, "standard_deviation": 0.5, "sites": 6}, "below_conduction_edge_in_hse06_ev": {"mean": 3.28, "standard_deviation": 0.54, "sites": 6}, "above_valence_edge_by_site_in_hse06_ev": [0.0, -0.13, 0.31, 0.86, 0.66, 1.13], "notes_on_hse06": ["At 1 of the 6 sites it lies within the valence band."]}, {"from_charge": "−1", "to_charge": "0", "above_valence_edge_in_hse06_ev": {"mean": 3.03, "standard_deviation": 0.13, "sites": 3}, "below_conduction_edge_in_hse06_ev": {"mean": 0.72, "standard_deviation": 0.15, "sites": 3}, "above_valence_edge_by_site_in_hse06_ev": [null, 3.01, 2.91, null, 3.18, null], "notes_on_hse06": ["At 3 of the 6 sites there is no value, as a carrier lay away from the defect, the orbital nearest the gap wasn't the defect's, the changed state wasn't found on it, or a calculation failed. The mean leaves such sites out."]}], "u_by_charge_in_hse06_ev": {"+1": {"mean": -0.74, "standard_deviation": 0.44, "sites": 6}, "0": {"mean": 2.4, "standard_deviation": 0.09, "sites": 4}}, "states_in_hse06": [{"charge": "+2", "sites_where_it_is_the_lowest_of_the_charges_tried_somewhere_in_the_gap": 6, "sites_by_unpaired_electrons": {"0": 6}, "bonds_of_the_added_Sb": {"O": {"mean_number": 5.7, "mean_length_angstrom": 1.98}}, "formation_energy_in_r2scan_ev": {"mean": -0.69, "standard_deviation": 0.42, "sites": 6}}, {"charge": "+1", "sites_by_where_its_carriers_lie": {"on or beside the defect": 6}, "sites_where_it_is_the_lowest_of_the_charges_tried_somewhere_in_the_gap": 0, "sites_by_unpaired_electrons": {"1": 6}, "sites_by_element_with_most_spin": {"Sb": 6}, "spin_on_the_added_Sb_where_the_state_has_unpaired_electrons": {"mean": 0.34, "standard_deviation": 0.02, "sites": 6}, "bonds_of_the_added_Sb": {"O": {"mean_number": 5.0, "mean_length_angstrom": 2.05}}, "formation_energy_in_r2scan_ev": {"mean": 1.37, "standard_deviation": 0.35, "sites": 6}}, {"charge": "0", "sites_by_where_its_carriers_lie": {"on or beside the defect": 6}, "sites_where_it_is_the_lowest_of_the_charges_tried_somewhere_in_the_gap": 6, "sites_by_unpaired_electrons": {"0": 6}, "bonds_of_the_added_Sb": {"O": {"mean_number": 3.8, "mean_length_angstrom": 2.07}}, "formation_energy_in_r2scan_ev": {"mean": 2.79, "standard_deviation": 0.32, "sites": 6}}, {"charge": "−1", "sites_by_where_its_carriers_lie": {"on or beside the defect": 4, "some spread over the cell": 2}, "sites_where_it_is_the_lowest_of_the_charges_tried_somewhere_in_the_gap": 0, "sites_by_unpaired_electrons": {"1": 4}, "sites_by_element_with_most_spin": {"Sb": 3, "Ga": 1}, "spin_on_the_added_Sb_where_the_state_has_unpaired_electrons": {"mean": 0.34, "standard_deviation": 0.14, "sites": 4}, "bonds_of_the_added_Sb": {"O": {"mean_number": 3.8, "mean_length_angstrom": 2.11}, "Ga": {"mean_number": 0.2, "mean_length_angstrom": 2.97}}, "formation_energy_in_r2scan_ev": {"mean": 6.65, "standard_deviation": 0.49, "sites": 4}}], "film": {"cells": 6, "atoms_in_a_cell": {"Ga": 42, "O": 63}, "atoms_of_all_its_cells_by_number_of_bonds_in_r2scan": {"Ga": {"4": 111, "5": 120, "6": 21}, "O": {"2": 10, "3": 322, "4": 46}}, "density_in_r2scan_rvv10_g_per_cm3": 5.35, "static_dielectric_constant_in_r2scan": 11.3, "electronic_dielectric_constant_in_r2scan": 3.55, "gap_in_hse06_ev": 3.75, "gap_in_r2scan_ev": 2.55, "cells_found_to_trap_one_hole_stably_with_nothing_added_in_hse06": "6 of 6", "level_of_that_hole_above_valence_edge_in_hse06_ev": {"mean": 0.84, "standard_deviation": 0.19, "sites": 6}, "cells_found_to_trap_one_electron_stably_with_nothing_added_in_hse06": "0 of 6"}, "run_times": ["a batch of r²SCAN relaxations in our DFT code, 101 runs (105 atoms): 14 to 1,125 s each on 16 vCPUs (AMD EPYC).", "a batch of r²SCAN single points in our DFT code, 6 runs (105 atoms): 9 to 13 s each on 16 vCPUs (AMD EPYC).", "a batch of HSE06 relaxations in our DFT code, 38 runs (105 atoms): 64 to 726 s each on 16 vCPUs (AMD EPYC).", "a batch of HSE06 single points in our DFT code, 12 runs (105 atoms): 29 to 724 s each on 16 vCPUs (AMD EPYC)."]}